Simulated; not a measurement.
{"formula": "EuYAl6(BO3)8", "space_group": "C2", "property": "magnetic ordering temperature, exchange couplings and magnons", "method": {"name": "r²SCAN+U (U = 5.4 eV on Eu) linear response, with a classical Monte Carlo", "program": "The DFT code and UppASD 6.0.2", "known_error": "Our tests had too few crystals with such spins to give its error."}, "notes": ["These values belong to the calculated collinear order, which may well not be the real one, and another order would have others.", "The spins are turned slightly, with all the electrons free to relax, and the energy is mapped on E = −Σ J e·e over pairs of unit vectors, so a positive J favours parallel spins.", "The response is on a k-mesh of 60 points, with 412 empty bands and a smearing of 0.05 eV.", "The Curie–Weiss temperature is much rougher than an ordering temperature, and can have the wrong sign where couplings compete.", "With the same couplings, quantum spins S would have mean-field and Curie–Weiss temperatures (S + 1)/S times as large as these classical ones.", "The model leaves out the spins' dipolar energy, which matters where they order at a few kelvin.", "With a U the couplings and magnons may still be too strong. Classical spins order too low, which can hide that in the temperature.", "The remaining notes are on the crystal's structure and ground state.", "r²SCAN puts Eu's filled 4f levels too high, which narrows the gap of a compound of divalent Eu or closes it, and its volume can be 5% too small. It also binds trivalent Eu too weakly, by about 0.6 eV for each Eu atom beyond its usual error, in our test against measurement.", "Beside the open 4f shell of trivalent Ce, Eu or Yb, the gap in r²SCAN usually opens at the 4f levels, and was 4 to 8 times too narrow in our tests on five oxides.", "r²SCAN can choose the wrong magnetic order, or give one to a crystal that really has none."], "caution": "Some of these results are doubtful; see the notes after them.", "values": {"curie_temperature_K": null}, "structure": {"cell": {"a": 7.258, "b": 9.258, "c": 11.046, "beta": 102.78}, "sites": [["Eu", "2a", 0, -0.0111, 0], ["Y", "2b", 0, 0.4965, 0.5], ["Al", "2a", 0, 0.5602, 0], ["Al", "2b", 0, 0.0563, 0.5], ["Al", "4c", 0.0563, 0.2225, 0.2773], ["Al", "4c", 0.0552, 0.7222, 0.7755], ["B", "4c", 0.1899, 0.28, 0.9709], ["B", "4c", 0.1921, 0.7777, 0.4721], ["B", "4c", 0.2503, 0.0018, 0.75], ["B", "4c", 0.2475, 0.4432, 0.7477], ["O", "4c", 0.0606, 0.6984, 0.3912], ["O", "4c", 0.0617, 0.2006, 0.8893], ["O", "4c", 0.0859, 0.3768, 0.6857], ["O", "4c", 0.0942, 0.8724, 0.193], ["O", "4c", 0.1018, 0.0759, 0.6758], ["O", "4c", 0.1013, 0.5762, 0.1758], ["O", "4c", 0.1581, 0.2052, 0.4543], ["O", "4c", 0.1557, 0.7116, 0.9551], ["O", "4c", 0.1818, 0.4268, 0.9829], ["O", "4c", 0.1874, 0.9245, 0.4846], ["O", "4c", 0.2503, 0.0921, 0.2493], ["O", "4c", 0.2496, 0.8524, 0.7502]], "relaxed_in": "r²SCAN", "starting_structure": "a calculated one from the Materials Project"}, "ground_state": {"method": "r²SCAN", "program": "dft", "energy_above_hull_meV_per_atom": 0, "magnetic_order": "ferromagnetic", "kind_of_order_is_decided_in_this_method": false}, "notes_on_the_results": {"notes": ["None of the figures below is given as a value, since its Eu has the moment of the trivalent ion, whose real orbital moment cancels its spin, so that the real crystal may lack the model's spins on Eu.", "In this calculation it is an insulator. Its spins are Eu 6.00 μB, with what they induce around them.", "The chief couplings in meV, each with the first atom's number of such neighbours: Eu–Eu −0.07 (4 at 5.88 Å).", "All of one atom's couplings add up to: Eu −0.31 meV. The model fades them out between 7 and 14 Å, and each sum is of the faded ones, though the chief couplings are given whole.", "Cooled in UppASD, the model ends in a spiral or canted state, 0.29 meV per spin below this order. In that state the Eu–Eu pairs at 5.88 Å that are parallel in this order have a mean cosine of −1.00, and the Eu–Eu pairs at 11.05 Å that are parallel in this order have a mean cosine of +0.04.", "In a classical Monte Carlo (UppASD) the cooled state orders at 0.42 K, against 1.1 K in mean field. That state isn't the collinear order that was calculated. Couplings from small turns may not hold so far from the calculated order, so they suggest only that turning some spins would lower it. In one direction its order has next to no stiffness, since its layers or chains are hardly coupled or since couplings cancel, and a lone layer or chain of such spins never quite orders. So the Monte Carlo's figure is only an estimate: the temperature at which the order spreads across the finite sample that was simulated, or across one of its layers. Whether and where the real crystal orders would depend on its anisotropy and on quantum fluctuations, which are left out. The Curie–Weiss temperature is −1.2 K for these classical spins.", "In our tests this response put near neighbours' couplings up to about 4 meV too far in favour of the order that it started from. With couplings as weak as these, that can decide whether the order is stable, and raise its temperature and its magnons' energies and speeds.", "The remaining notes are on the crystal's structure and ground state.", "Its Eu has a moment of about 6 μB, which marks it as trivalent, or nearly so. The real trivalent ion has no moment in its ground state, since its orbital moment, which is left out here, cancels its spin. r²SCAN also puts its one empty majority-spin 4f level at or just above the Fermi level, which closes any real gap or makes it far too narrow.", "The magnetic order is undecided, since the lowest states are too close to rank with confidence."]}, "run_times": {"this_property": ["r²SCAN+U single point (40 atoms, 45 k-points, spin-polarised, light settings): 28 s on 16 vCPUs (Intel Xeon).", "r²SCAN+U single point with exchange couplings (40 atoms, 60 k-points, spin-polarised): 17 min on 16 vCPUs (Intel Xeon).", "UppASD, classical Heisenberg Monte Carlo temperature scan with the model's ground state (1 spin and 14 couplings per cell, supercells of some thousands of spins): 41 s on 16 vCPUs (Intel Xeon).", "Together these used 4.9 vCPU-hours."]}}